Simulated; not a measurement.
{"formula": "ZnRuTaO6", "space_group": "P4_2nm", "property": "electronic permittivity and Born charges", "method": {"name": "HSE06 perturbation theory, with the ions held, on the structure from r²SCAN, in its magnetic order", "program": "dft", "known_error": "In our tests of HSE06 on 15 magnetic insulators, beside four in which it gave no value or didn't finish, the electronic permittivity was typically 6% from the measured one, and no crystal's mean error was much over 10%, except in two compounds of Eu, whose values were 20 and 51% too high, but no tested crystal had a moment on a 4d or 5d metal."}, "notes": ["The indices and the reflectance, at normal incidence, hold well below the gap and above the vibrations, and the polarisability is by Clausius and Mossotti's relation. A single permittivity is a mean over directions, and the single index and the reflectance follow from the mean electronic permittivity. The principal indices are listed lowest first, and the birefringence is their spread.", "Tensors have x along a and y in the plane of a and b, and a Born tensor is that of the atom at its site's listed position, with a row for each direction of the field. An element's sites are numbered in the structure's order.", "The structure's stability wasn't tested in HSE06.", "The values leave out spin–orbit coupling.", "The remaining notes are on the crystal's structure and ground state.", "The magnetic orders were compared without spin–orbit coupling, which is strong on Ru, and can change which is lowest.", "r²SCAN can choose the wrong magnetic order, or give one to a crystal that really has none."], "caution": "Some of these results are doubtful; see the notes after them.", "structure": {"cell": {"a": 4.683, "c": 9.098}, "sites": [["Zn", "2a", 0, 0, 0], ["Ru", "2a", 0, 0, 0.3326], ["Ta", "2a", 0, 0, 0.6694], ["O", "4c", 0.189, 0.189, 0.4976], ["O", "4c", 0.2, 0.2, 0.1774], ["O", "4c", 0.2069, 0.2069, 0.8237]], "relaxed_in": "r²SCAN", "starting_structure": "a calculated one from the Alexandria database"}, "values": {"electronic_permittivity": 6.63, "refractive_index": 2.57, "principal_refractive_indices": [2.545, 2.545, 2.632], "birefringence": 0.086, "reflectance_below_the_gap": 0.194, "electronic_polarisability_Å3_per_formula_unit": 15.5, "electronic_permittivity_tensor": [[6.48, 0, 0], [0, 6.48, 0], [0, 0, 6.93]], "born_charges_e": [{"site": "Zn", "mean": 2.73, "tensor": [[2.64, -0.38, 0], [-0.38, 2.64, 0], [0, 0, 2.92]]}, {"site": "Ru", "mean": 7.1, "tensor": [[6.78, -0.99, 0], [-0.99, 6.78, 0], [0, 0, 7.74]]}, {"site": "Ta", "mean": 8.08, "tensor": [[7.83, -1.09, 0], [-1.09, 7.83, 0], [0, 0, 8.6]]}, {"site": "O1", "mean": -2.75, "tensor": [[-1.9, -0.71, -0.35], [-0.71, -1.9, -0.35], [-0.08, -0.08, -4.45]]}, {"site": "O2", "mean": -3.12, "tensor": [[-3.26, -1.93, 1.05], [-1.93, -3.26, 1.05], [1.07, 1.07, -2.82]]}, {"site": "O3", "mean": -3.1, "tensor": [[-3.47, -2.2, -1.17], [-2.2, -3.47, -1.17], [-0.76, -0.76, -2.36]]}]}, "ground_state": {"method": "r²SCAN", "program": "dft", "energy_above_hull_meV_per_atom": 33, "magnetic_order": "antiferromagnetic"}, "notes_on_the_results": {"notes": ["Where the gap without exact exchange is narrow or closed, as it is here, HSE06's electronic permittivity can be far off.", "The remaining notes are on the crystal's structure and ground state.", "Without a U, the gap in r²SCAN of a compound with moments on an open d shell can be several times too narrow."]}, "run_times": {"this_property": ["HSE06 single point (36 atoms, 32 k-points, spin-polarised): 4.5 min on 16 vCPUs (Intel Xeon).", "HSE06 DFPT permittivity and Born charges with their ground state (36 atoms, 32 k-points, further k-points of its own for the field's response, spin-polarised): 16 min on 32 vCPUs (Intel Xeon).", "Together these used 9.6 vCPU-hours."]}}